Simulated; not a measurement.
{"material": "AlN with Sc on 16.7% of the cation sites, stress-free", "series": ["AlN with n Sc on cation sites, in a cell of 48 formula units, stress-free: the number n changes", "AlN with 8 X on cation sites, in a cell of 48 formula units, stress-free: the element X changes", "AlN with 8 Sc on cation sites, in a cell of 48 formula units, stress-free: the dopants' arrangement changes"], "method": "Plane-wave PAW DFT in our DFT code, with static nuclei, in a neutral periodic cell of 48 formula units, Al40Sc8N48. Structures were searched with the learned potential PET-MAD, which also proposed the steps, and relaxed on r²SCAN+rVV10's forces at the k-point (¼, ¼, ¼). Values in r²SCAN, PBEsol and LDA are each relaxed again in that functional, on its own lattice, and HSE06's are single points on the r²SCAN+rVV10 structures. Energies, gaps and charges are taken on four k-points that include Γ, after a search for lower electronic states, which also tries spin in the main method, and in the others if the gap is narrow. A gap is between the last filled and the first empty level there, a defect's included. The smooth cutoff is centred at 570 eV, or 510 eV in HSE06. The cell's size and c/a are free, and it keeps its hexagonal shape. The cations are in one fixed quasi-random arrangement. Coordinations are Hoppe's effective ones, with their weighted bond lengths. The dopants' and vacancies' sites aren't searched again in the reversed state, so it can differ in energy. Uniform reversal is a climbing elastic band on which the columns of atoms along c are held in step. The atoms are otherwise free. A barrier is its top over the starting state. That top wasn't tested for a second unstable direction, so a lower way may lie beside it. The polarisation is half the charge that a reversal moves along c, by Berry phases. Those phases, and the images' and the reversed state's energies, are at (¼, ¼, ¼). The steepest slope is the field along c at which the band's own path would run downhill throughout. Nothing is relaxed in a field, so it only estimates the intrinsic coercive field. Real films switch by nuclei and moving walls, at lower fields. The free path holds no atoms, and its barrier depends on the cell's size. It was searched with PET-MAD, on which its way between the saddles rests. The other methods have only the saddle that is highest in the main one.", "known_errors": ["The checks against measurements give mean differences, for r²SCAN+rVV10 unless another method is named. Our marks were set beforehand. A value's is in brackets, and changes between compositions or stresses have to be within 50% of their size, with 80% going the right way.", "The polarisation, against the remanent one of AlScN, AlBN, AlYN, AlGdN, GaScN and ZnMgO films: 7% off on 15 values (mark 10%); the changes are 37% off; 6 of 6 go the right way. This met our marks.", "The steepest slope of a uniform reversal's energy against its polarisation, in stress-free cells, against alloy films' coercive fields: 4.0 times as large on 9 values (mark 50%). This missed our marks. In clamped AlScN it's 6 times. Films switch by nuclei and moving walls.", "That slope's relative changes, against those of coercive fields: the changes are 39% off; 12 of 14 go the right way. This met our marks.", "Barriers have no measured values. Other dopants weren't checked, nor the effects of vacancies.", "VASP's r²SCAN+rVV10 differs by 1% on 6 barriers (of 228 meV per formula unit on average).", "In undoped crystals, on 24 barriers (of 409 meV per formula unit on average), the differences from the RPA are 3% for r²SCAN+rVV10, 4% for r²SCAN, 8% for PBEsol, 4% for LDA and 2% for HSE06.", "The free path is searched twice, the second time harder, and the lower sound one is kept. ", "Our DFT code warns that the Berry phases' mesh is coarse, but 2×2×4 k-points changed 7 polarisations by 0.2% at most.", "Another quasi-random arrangement of the dopants changed 12 uniform barriers by 4% on average, and 19 meV per formula unit at most."], "starting_state": {"r²SCAN+rVV10": {"a_A": 3.18, "c_A": 4.997, "c_over_a": 1.571, "mean_u": 0.3872, "least_and_most_buckling_of_a_column_A": [0.35, 0.62], "volume_per_cation_site_A3": 21.88, "by_element": {"Al": {"coordination": 4.0, "bond_A": 1.898, "bader_charge_e": 2.5}, "Sc": {"coordination": 4.0, "bond_A": 2.063, "bader_charge_e": 1.89}, "N": {"coordination": 3.9, "bond_A": 1.915, "bader_charge_e": -2.4}}}, "gap_eV": {"r²SCAN+rVV10": 4.26, "HSE06": 5.16}}, "uniform_reversal": {"by the layered hexagonal structure": {"motion": "Each buckled layer flattens, and buckles the other way.", "barrier_meV_per_formula_unit": {"r²SCAN+rVV10": 149.4, "r²SCAN": 158.7, "PBEsol": 116.0, "LDA": 111.7, "HSE06": 146.9}, "polarisation_uC_per_cm2": {"r²SCAN+rVV10": 123.4, "r²SCAN": 123.5, "PBEsol": 122.3, "LDA": 123.8}, "steepest_slope_as_a_field_there_and_back_MV_per_cm": {"r²SCAN+rVV10": [21.2, 21.3], "r²SCAN": [22.3, 22.4], "PBEsol": [17.3, 17.4], "LDA": [17.1, 17.2]}, "reversed_state's_energy_meV_per_formula_unit": {"r²SCAN+rVV10": 1.1, "r²SCAN": 1.1, "PBEsol": 0.9, "LDA": 0.9}, "r²SCAN+rVV10": {"anions'_mean_travel_against_the_cations_A": 1.127, "effective_charge_of_an_anion_over_that_travel_e": -2.99, "images": {"charge_switched_uC_per_cm2": [0.0, 7.9, 19.0, 35.2, 58.0, 88.2, 124.0, 159.1, 189.1, 211.8, 227.8, 238.9, 246.8], "energy_meV_per_formula_unit": [0.0, 10.8, 40.8, 86.1, 130.4, 148.8, 142.4, 149.2, 130.9, 86.8, 41.8, 11.9, 1.1], "largest_force_left_eV_per_A": 0.05}}, "top": {"r²SCAN+rVV10": {"a_A": 3.332, "c_A": 4.322, "c_over_a": 1.297, "mean_u": 0.5301, "least_and_most_buckling_of_a_column_A": [-0.14, -0.09], "volume_per_cation_site_A3": 20.78, "by_element": {"Al": {"coordination": 4.3, "bond_A": 1.937, "bader_charge_e": 2.52}, "Sc": {"coordination": 4.8, "bond_A": 2.092, "bader_charge_e": 1.88}, "N": {"coordination": 4.3, "bond_A": 1.957, "bader_charge_e": -2.41}}}, "gap_eV": {"r²SCAN+rVV10": 2.64, "HSE06": 3.52}}}}, "lowest_free_path_found": {"search": "PET-MAD relaxed 10 paths, towards 1 reversed state. The one that was kept, by its r²SCAN+rVV10 top, began as the route by the layered hexagonal structure, taken by single columns. It has 20 high summits in PET-MAD, of which r²SCAN+rVV10 refined 2.", "barrier_meV_per_formula_unit": {"r²SCAN+rVV10": 76.8, "r²SCAN": 74.0, "PBEsol": 73.8, "LDA": 76.4, "HSE06": 73.7}, "r²SCAN+rVV10": {"barrier_eV_per_cell": 3.69, "barrier_over_the_lowest_uniform_one": 0.51, "columns_at_the_top": {"under a fifth of the way": 14, "on their way": 1, "over four fifths of the way": 9}}, "top": {"r²SCAN+rVV10": {"a_A": 3.195, "c_A": 5.023, "c_over_a": 1.572, "mean_u": 0.4738, "least_and_most_buckling_of_a_column_A": [-0.62, 0.63], "volume_per_cation_site_A3": 22.2, "by_element": {"Al": {"coordination": 3.9, "bond_A": 1.893, "bader_charge_e": 2.5}, "Sc": {"coordination": 3.9, "bond_A": 2.064, "bader_charge_e": 1.89}, "N": {"coordination": 3.8, "bond_A": 1.91, "bader_charge_e": -2.4}}}, "gap_eV": {"r²SCAN+rVV10": 3.88, "HSE06": 4.71}}}, "changes": {"from": "AlN, stress-free", "the barrier to uniform reversal by the layered hexagonal structure, in meV per formula unit": {"r²SCAN+rVV10": -76.8, "r²SCAN": -76.1, "PBEsol": -78.5, "LDA": -82.4, "HSE06": -76.7, "methods_agree_on_the_sign": "yes"}, "the barrier on the lowest free path found, in meV per formula unit": {"r²SCAN+rVV10": -18.2, "r²SCAN": -17.4, "PBEsol": -18.7, "LDA": -19.6, "HSE06": -18.3, "methods_agree_on_the_sign": "yes"}, "the polarisation that reverses by the layered hexagonal structure, in μC/cm²": {"r²SCAN+rVV10": -11.6, "r²SCAN": -11.2, "PBEsol": -11.5, "LDA": -12.2, "methods_agree_on_the_sign": "yes"}}, "r²SCAN+rVV10_structure_at_the_top_by_the_layered_hexagonal_structure": {"cell_A": [[9.996, 0.0, 0.0], [0.0, 11.543, 0.0], [0.0, 0.0, 8.644]], "fractional_positions": {"Al": "0.0004 0.0010 0.9637; 0.1634 0.2479 0.9647; 0.9985 0.1642 0.2120; 0.1644 0.4122 0.2095; 0.9968 0.0015 0.4637; 0.1607 0.2483 0.4631; 0.9989 0.1658 0.7159; 0.1588 0.4106 0.7173; 0.0016 0.5011 0.9610; 0.1609 0.7547 0.9654; 0.0022 0.6696 0.2118; 0.1630 0.9218 0.2101; 0.0001 0.5018 0.4666; 0.1591 0.7541 0.4615; 0.9988 0.6669 0.7157; 0.1592 0.9196 0.7172; 0.3291 0.0005 0.9604; 0.5005 0.2459 0.9685; 0.3300 0.1680 0.2101; 0.4991 0.4091 0.2089; 0.5020 0.2465 0.4600; 0.3305 0.1673 0.7183; 0.3296 0.4950 0.9618; 0.5015 0.7518 0.9596; 0.4975 0.9226 0.2119; 0.5038 0.7547 0.4681; 0.5043 0.9202 0.7157; 0.8339 0.2519 0.9575; 0.6689 0.1657 0.2185; 0.6712 0.9988 0.4611; 0.8346 0.2476 0.4705; 0.6683 0.1636 0.7096; 0.8373 0.4187 0.7117; 0.6701 0.5014 0.9633; 0.8382 0.7496 0.9589; 0.8399 0.9165 0.2175; 0.6690 0.4987 0.4650; 0.8384 0.7513 0.4688; 0.6731 0.6699 0.7119; 0.8366 0.9171 0.7103", "Sc": "0.3312 0.0013 0.4702; 0.5063 0.4099 0.7227; 0.3306 0.6677 0.2142; 0.3302 0.4920 0.4666; 0.3296 0.6713 0.7176; 0.6708 0.0002 0.9696; 0.8373 0.4136 0.2186; 0.6692 0.6704 0.2186", "N": "0.0007 0.0030 0.2285; 0.1623 0.2474 0.2256; 0.9995 0.1645 0.4828; 0.1506 0.4080 0.4822; 0.9968 0.0027 0.7309; 0.1633 0.2465 0.7335; 0.9964 0.1667 0.9766; 0.1627 0.4134 0.9772; 0.0135 0.5080 0.2301; 0.1557 0.7603 0.2248; 0.0012 0.6655 0.4827; 0.1523 0.9142 0.4820; 0.0007 0.5012 0.7296; 0.1523 0.7586 0.7350; 0.9996 0.6652 0.9767; 0.1647 0.9204 0.9776; 0.3305 0.0031 0.2239; 0.4992 0.2441 0.2257; 0.3310 0.1804 0.4813; 0.5134 0.4080 0.4770; 0.3303 0.9996 0.7321; 0.5013 0.2328 0.7347; 0.3308 0.1670 0.9786; 0.5012 0.4148 0.9800; 0.3321 0.4844 0.2228; 0.4994 0.7643 0.2322; 0.3306 0.6774 0.4769; 0.5116 0.9162 0.4833; 0.3218 0.4912 0.7330; 0.5129 0.7568 0.7287; 0.3325 0.6660 0.9749; 0.4889 0.9144 0.9768; 0.6685 0.9991 0.2317; 0.8352 0.2380 0.2363; 0.6671 0.1646 0.4768; 0.8351 0.4172 0.4832; 0.6725 0.0002 0.7247; 0.8323 0.2507 0.7235; 0.6702 0.1777 0.9834; 0.8369 0.4167 0.9730; 0.6561 0.4937 0.2285; 0.8470 0.7555 0.2353; 0.6690 0.6661 0.4833; 0.8352 0.9174 0.4774; 0.6801 0.5072 0.7322; 0.8364 0.7527 0.7247; 0.6696 0.6694 0.9729; 0.8470 0.9097 0.9824"}}, "run_times": ["one route's r²SCAN+rVV10 relaxations and elastic bands in our DFT code, with starts and steps from PET-MAD (96 atoms): 839 s on 4 vCPUs (AMD EPYC).", "a search for paths with PET-MAD, and its r²SCAN+rVV10 saddles in our DFT code, 2 runs (96 atoms): 1,430 to 3,655 s each on 16 vCPUs (AMD EPYC).", "r²SCAN+rVV10 single points in our DFT code, with a search for lower electronic states and Bader charges (96 atoms): 270 s on 16 vCPUs (AMD EPYC).", "the phases, bands and saddle relaxed again in r²SCAN, in our DFT code, with steps from PET-MAD (96 atoms): 370 s on 8 vCPUs (AMD EPYC).", "r²SCAN single points in our DFT code, with a search for lower electronic states (96 atoms): 137 s on 16 vCPUs (AMD EPYC).", "the phases, bands and saddle relaxed again in PBEsol, in our DFT code, with steps from PET-MAD (96 atoms): 291 s on 8 vCPUs (AMD EPYC).", "PBEsol single points in our DFT code, with a search for lower electronic states (96 atoms): 35 s on 16 vCPUs (AMD EPYC).", "the phases, bands and saddle relaxed again in LDA, in our DFT code, with steps from PET-MAD (96 atoms): 360 s on 8 vCPUs (AMD EPYC).", "LDA single points in our DFT code, with a search for lower electronic states (96 atoms): 32 s on 16 vCPUs (AMD EPYC).", "HSE06 single points in our DFT code, with a search for lower electronic states (96 atoms): 42 s on one H200.", "r²SCAN+rVV10 single points in our DFT code, with a search for lower electronic states and Berry phases (96 atoms): 255 s on 8 vCPUs (AMD EPYC).", "r²SCAN single points in our DFT code, with a search for lower electronic states and Berry phases (96 atoms): 184 s on 16 vCPUs (AMD EPYC).", "PBEsol single points in our DFT code, with a search for lower electronic states and Berry phases (96 atoms): 53 s on 16 vCPUs (AMD EPYC).", "LDA single points in our DFT code, with a search for lower electronic states and Berry phases (96 atoms): 45 s on 16 vCPUs (AMD EPYC)."]}